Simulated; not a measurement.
{"formula": "Ti6Pd5Sn", "space_group": "Cmmm", "property": "plasma frequency and Fermi velocity", "method": {"name": "r²SCAN", "program": "The DFT code and BoltzTraP2 26.3.1", "known_error": "In our tests on 28 metals, its plasma frequencies missed the measured ones by 13% in the median and were mostly too high, most of all in the magnets Fe and FeSn, at 1.7 and 2.6 times the measured."}, "notes": ["BoltzTraP2 interpolated the bands from 1224 irreducible k-points. The sums over the Fermi surface are at 300 K, without spin–orbit coupling. The plasma frequency is Drude's, unscreened. All electrons are taken to have one mean free path λ, which isn't calculated. Correlations that make electrons heavier are left out.", "These are the figures of the magnetic order that is given, and can change much with that order.", "The remaining notes are on the crystal's structure and ground state.", "r²SCAN can give a metal moments that are too large, or that the real one lacks, and can choose the wrong order."], "caution": "The crystal's structure or ground state is in some doubt; see the notes after the results.", "structure": {"cell": {"a": 3.995, "b": 12.083, "c": 7.98}, "sites": [["Ti", "4k", 0, 0, 0.2337], ["Ti", "8n", 0, 0.3301, 0.2445], ["Pd", "2b", 0.5, 0, 0], ["Pd", "4i", 0, 0.1675, 0], ["Pd", "4j", 0, 0.1674, 0.5], ["Sn", "2c", 0.5, 0, 0.5]], "relaxed_in": "r²SCAN", "starting_structure": "a calculated one from the Alexandria database"}, "values": {"plasma_frequency_eV": 3.74, "rms_fermi_velocity_1e5_m_per_s": 3.09, "resistivity_times_mean_free_path_1e-16_ohm_m2": 11.8, "lowest_plasma_frequency_eV": 3.33, "highest_plasma_frequency_eV": 4.0, "resistivity_times_mean_free_path_along_best_axis_1e-16_ohm_m2": 10.7, "resistivity_times_mean_free_path_along_worst_axis_1e-16_ohm_m2": 14.0}, "ground_state": {"method": "r²SCAN", "program": "dft", "energy_above_hull_meV_per_atom": 38, "magnetic_order": "antiferromagnetic", "kind_of_order_is_decided_in_this_method": false}, "notes_on_the_results": {"notes": ["The plasma frequency is 4.00 eV along c, 3.86 along a and 3.33 along b, with a root mean square of 3.74. On their own k-mesh, these sums have 0.90 states per eV and atom at the Fermi level.", "The resistivity times λ is 10.7 × 10⁻¹⁶ Ω m² along a, 11.0 along c and 14.0 along b, with a harmonic mean of 11.8.", "The remaining notes are on the crystal's structure and ground state.", "The magnetic order is undecided, since the lowest states are too close to rank with confidence."]}, "run_times": {"this_property": ["r²SCAN single point with band energies, 9 runs (12 atoms, 432 k-points, spin-polarised): from 19 s (bands at 81 k-points) to 3.0 min (bands at 320 k-points) on 16 vCPUs, summing to 14 min.", "BoltzTraP2, band interpolation and Boltzmann transport, 4 runs (12 atoms, 18 bands): from 5 s (81 irreducible k-points) to 13 s (1,224 irreducible k-points) on 4 vCPUs (AMD EPYC), summing to 30 s.", "Together these used 3.8 vCPU-hours."]}}